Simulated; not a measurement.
{"formula": "VFe5Ni6", "space_group": "C2/m", "property": "magnetic ground state among collinear orders", "method": {"name": "r²SCAN", "program": "dft", "known_error": "On metals of V to Ni other than oxides and halides in our tests, it told rightly whether a magnet has a net moment or is an antiferromagnet in 82 of 96, made strong magnets' net moments 14% too large on average, and gave moments to 13 of 22 that have no magnetic order. Its competing phases and elements may have used any of our builds. Put on one zero, their energies agreed within 0.13 meV per atom in nine of ten, but about one magnetic run in fifty ended in another state."}, "notes": ["The moments are spins alone, and a site's is that within a sphere whose radius is about 0.4 of its atom's shortest bond.", "A label such as Fe1 counts that element's sites, in the structure's order.", "Moments that are too large can reverse the polarisation's sign, as they do in iron.", "r²SCAN puts the magnetic metals Cr, Fe and Co too low in energy beside many of their compounds, so one that has been made can seem unstable, most of all where that element is among its competing phases.", "In our tests r²SCAN made most magnetic metals' net moments too large, a few by over half. A weak moment can be several times too large, and even a large one may not be real."], "caution": "Some of these results are doubtful; see the notes after them.", "values": {"magnetic_order": "ferrimagnetic", "kind_of_order_is_decided_in_this_method": true, "net_moment_μB_per_formula_unit": 15.77, "magnetisation_T": 1.36, "site_moments_μB": {"V": -1.47, "Fe1": 2.81, "Fe2": 2.92, "Fe3": 2.98, "Ni1": 0.59, "Ni2": 0.66}, "spin_polarisation_at_fermi_level_percent": -28, "list_of_orders": [{"order": "the ground state's order (spins opposed in none of the Fe1–Fe3 pairs at 2.49 Å, all of the Fe1–V pairs at 2.50 Å, all of the Fe2–V pairs at 2.50 Å, none of the Fe2–Fe3 pairs at 2.53 Å and none at 3.58 Å)", "energy_meV_per_magnetic_atom": 0}, {"order": "spins opposed in none of the Fe1–Fe3 pairs at 2.49 Å, all of the Fe1–V pairs at 2.50 Å, all of the Fe2–V pairs at 2.50 Å, all of the Fe2–Fe3 pairs at 2.53 Å and all at 3.58 Å", "energy_meV_per_magnetic_atom": 83}, {"order": "spins opposed in half of the Fe1–Fe3 pairs at 2.49 Å, all of the Fe1–V pairs at 2.50 Å, all of the Fe2–V pairs at 2.50 Å, half of the Fe2–Fe3 pairs at 2.53 Å and half at 3.58 Å", "energy_meV_per_magnetic_atom": 85}, {"order": "spins opposed in all of the Fe1–Fe3 pairs at 2.49 Å, none of the Fe2–Fe3 pairs at 2.53 Å and none at 3.58 Å (no moment on V)", "energy_meV_per_magnetic_atom": 88}]}, "structure": {"cell": {"a": 12.33, "b": 5.008, "c": 4.377, "beta": 90.48}, "sites": [["V", "2a", 0, 0, 0], ["Fe", "2b", 0, 0.5, 0], ["Fe", "4i", 0.1661, 0, 0.3331], ["Fe", "4i", 0.3338, 0, 0.6704], ["Ni", "4h", 0, 0.2518, 0.5], ["Ni", "8j", 0.1671, 0.2508, 0.831]], "relaxed_in": "r²SCAN", "starting_structure": "a calculated one from the Alexandria database"}, "ground_state": {"method": "r²SCAN", "program": "dft", "energy_above_hull_meV_per_atom": 20}, "notes_on_the_results": {"notes": ["By their coarse meshes of k-points, the list's energies can be several meV off.", "The polarisation is averaged over about 0.1 eV, and is negative since it favours the minority spin.", "Spins are parallel out to 2.49 Å, and opposed in all of the Fe1–V pairs at 2.50 Å and in none of the Fe2–Fe3 pairs at 2.50 Å.", "This is the lowest state found from 46 collinear starts. The list's distances and energies, per V or Fe or Ni atom, are from rougher runs with fewer k-points, on the structure relaxed from parallel spins. Some spins of a parallel start turned over by themselves, so there is no relaxed parallel state to compare with. The list leaves out further states, from +91 up."]}}